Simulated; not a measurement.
{"material": "amorphous Sb₄₀Ge₂₄Se₃₆", "family": "infrared chalcogenide glasses", "design": {"base": "Ge", "second": "Se", "second_percent": 36, "third": "Sb", "third_percent": 40, "fourth": null, "fourth_percent": 0}, "nominal_atomic_percent": {"Ge": 24.0, "Sb": 40.0, "Se": 36.0}, "method": "One cell of this glass, which learned potentials quenched from the melt and DFT then relaxed. One cell's values scatter about the glass's. The melts were cooled under a load, which was chosen to bring six trial glasses near their measured densities. So fast a quench leaves more disorder than a real glass has, and the composition may really crystallise or unmix. VASP then calculated the cells in r²SCAN+rVV10 at one k-point, without spin. A learned potential proposes how the ions follow a strain or a field, and directions in which it slides are pinned. That can leave one cell's modulus a fifth too high. The moduli are Voigt's averages, an upper bound. Neighbours are counted within 0.4 Å of the sum of their covalent radii but not across four-membered rings, and their means are over the atoms. The mean bond length averages each kind of bond's median. The formation energy is from the elements' crystals and molecules, with no correction. The electrons' responses are plain r²SCAN's. The spectrum is of independent electrons on a finer mesh, with the empty bands raised by HSE06's shift. Tauc's line is fitted where α is 100,000 to 400,000 per cm. The index is at 1550 nm, from that spectrum alone. The index leaves out the defects' absorption, below the Tauc gap or under 0.25 eV in r²SCAN. A nearly gapless cell's index can be a fifth from the others'.", "check_against_measurements": {"summary": "Against measurements on chalcogenide films and glasses, this method's mean error, and its root-mean-square error in a change, were: density 3% low and 4% (32 cases, and 1 with no value); Young's modulus 14% low and 20% (32 cases); index 7% high and 11% (18 cases); dielectric constant κ 4% high and 24% (8 cases, and 2 with no value); Tauc gap 22% low and 29% (27 cases). Over amorphous materials of all sorts, they were 1% high and 2% for 50 bond lengths, and 1% high and 13% for 53 coordination numbers. Between like materials the Tauc gap did no better than predicting no change. There were too few cases to judge dielectric constant κ. No formation energy or thermal conductivity was compared.", "properties": {"density": {"bar": "met", "least_change_taken_as_resolved": "10%"}, "Young's modulus": {"bar": "missed, with an error in a change of 20%, against a bar of 13% and 44% for predicting no change", "least_change_taken_as_resolved": "22%"}, "refractive index": {"bar": "missed, with an error in a change of 11%, against a bar of 3.5% and 22% for predicting no change", "least_change_taken_as_resolved": "13%"}, "mean bond length": {"bar": "missed, with an error in a change of 2.7% among films, against a bar of 2% and 22% for predicting no change", "least_change_taken_as_resolved": "4%"}, "mean coordination number": {"bar": "missed, with an error in a change of 13% (15% among films), against a bar of 10% and 69% for predicting no change", "least_change_taken_as_resolved": "17%"}}, "failed": {"Tauc gap, between like materials": "an error in a change of 29%, against a bar of 9% and 24% for predicting no change"}}, "atoms_in_the_cell": {"Ge": 24, "Sb": 40, "Se": 36}, "density_g_per_cm3": 5.348, "youngs_modulus_gpa": 28.987, "mean_coordination": 2.92, "mean_bond_length_angstrom": 2.644, "formation_energy_ev_per_atom": -0.044, "static_dielectric_constant": 28.702, "refractive_index": 4.465, "tauc_gap_ev": 0.503, "bulk_modulus_gpa": 21.43, "shear_modulus_gpa": 11.371, "electronic_dielectric_constant": 17.689, "hse06_gap_between_levels_at_gamma_ev": 0.636, "failures": [], "structure_from_the_learned_potential": {"cubic_cell_side_angstrom": 14.278, "positions_angstrom": {"Ge": [[9.54, 1.552, 6.871], [3.453, 6.704, 4.672], [13.406, 4.066, 7.491], [0.159, 9.839, 2.502], [14.258, 10.605, 6.542], [2.249, 0.769, 3.412], [9.844, 4.864, 8.499], [6.628, 9.473, 14.025], [7.132, 6.592, 2.015], [11.784, 7.594, 10.206], [4.606, 13.563, 1.039], [12.235, 1.297, 13.843], [3.207, 10.462, 5.116], [8.87, 4.665, 4.981], [2.523, 11.971, 8.796], [0.6, 0.31, 11.388], [8.603, 11.904, 4.748], [5.287, 13.896, 9.031], [10.719, 4.036, 11.695], [9.489, 10.384, 11.605], [12.83, 3.772, 0.301], [9.708, 3.223, 1.309], [9.759, 13.649, 1.923], [7.372, 4.094, 1.859]], "Sb": [[12.962, 10.591, 0.379], [7.036, 12.258, 7.088], [3.701, 11.055, 1.128], [1.85, 11.823, 3.202], [3.871, 8.669, 12.425], [12.959, 0.344, 7.797], [2.207, 9.565, 7.558], [1.669, 5.793, 10.63], [6.788, 1.511, 12.877], [14.219, 6.877, 0.061], [1.202, 2.471, 5.299], [4.197, 6.428, 14.144], [14.066, 3.592, 10.159], [0.945, 9.075, 12.759], [1.87, 4.948, 13.385], [7.112, 2.485, 9.311], [2.764, 13.986, 7.008], [12.429, 12.405, 9.602], [9.644, 6.601, 3.26], [10.729, 9.679, 1.89], [13.516, 13.618, 0.958], [7.778, 8.129, 4.896], [11.239, 11.392, 4.157], [1.153, 1.617, 1.143], [0.303, 8.287, 10.092], [0.719, 4.408, 3.209], [4.329, 2.728, 12.009], [2.833, 0.239, 13.55], [4.961, 0.616, 3.331], [13.139, 8.999, 4.717], [4.749, 12.628, 5.327], [3.608, 4.691, 2.942], [8.396, 8.836, 8.532], [11.993, 14.094, 3.319], [6.153, 5.025, 12.549], [3.996, 3.351, 5.497], [8.852, 11.424, 0.633], [0.19, 13.183, 5.773], [3.918, 7.387, 9.838], [0.812, 6.733, 4.999]], "Se": [[11.833, 3.153, 2.462], [12.644, 5.65, 11.558], [10.527, 2.943, 5.264], [6.421, 13.373, 13.801], [6.984, 3.476, 4.12], [7.947, 5.278, 7.148], [9.735, 1.082, 0.055], [11.058, 8.797, 12.352], [0.632, 12.15, 10.463], [5.678, 2.667, 0.883], [10.198, 2.511, 8.983], [1.995, 11.982, 13.649], [7.971, 7.442, 14.155], [7.163, 9.963, 11.703], [10.53, 4.899, 14.069], [12.466, 10.334, 8.042], [7.396, 10.283, 3.392], [7.15, 1.521, 6.867], [0.825, 5.882, 7.415], [6.199, 9.832, 7.475], [9.213, 5.701, 10.616], [1.541, 7.942, 1.895], [6.039, 6.025, 10.159], [11.743, 5.903, 7.631], [10.464, 13.7, 6.842], [4.423, 2.171, 9.441], [9.761, 8.995, 6.332], [8.123, 14.051, 3.619], [7.355, 0.098, 10.367], [9.449, 11.083, 9.327], [4.435, 5.724, 6.604], [1.093, 1.301, 9.196], [12.393, 0.767, 11.479], [10.076, 12.341, 12.801], [4.193, 12.257, 10.46], [4.455, 8.749, 3.981]]}}, "structure_relaxed_by_dft": {"cubic_cell_side_angstrom": 14.32, "positions_angstrom": {"Ge": [[9.636, 1.578, 6.926], [3.409, 6.783, 4.705], [13.281, 3.842, 7.637], [0.126, 9.835, 2.508], [0.003, 10.61, 6.54], [2.293, 0.751, 3.343], [9.883, 4.853, 8.632], [6.72, 9.376, 14.192], [7.307, 6.685, 2.054], [11.805, 7.523, 10.173], [4.604, 13.683, 0.961], [12.216, 1.184, 13.913], [3.232, 10.624, 5.104], [8.958, 4.674, 5.049], [2.567, 12.093, 8.77], [0.506, 0.118, 11.543], [8.637, 11.859, 4.864], [5.329, 14.043, 9.03], [10.687, 3.96, 11.829], [9.536, 10.441, 11.737], [12.937, 3.649, 0.242], [9.814, 3.26, 1.407], [9.712, 13.734, 2.032], [7.462, 4.163, 1.929]], "Sb": [[12.91, 10.545, 0.404], [6.998, 12.296, 7.124], [3.698, 11.171, 1.206], [1.747, 11.932, 3.21], [3.593, 8.916, 12.119], [12.957, 0.18, 7.991], [2.31, 9.689, 7.502], [1.688, 5.616, 10.583], [6.83, 1.589, 12.879], [14.216, 7.061, 14.219], [1.263, 2.554, 5.108], [4.105, 6.814, 14.003], [14.099, 3.428, 10.332], [0.654, 9.156, 12.344], [1.869, 5.119, 13.424], [7.144, 2.622, 9.273], [2.715, 14.101, 6.983], [12.494, 12.196, 9.721], [9.773, 6.647, 3.39], [10.655, 9.779, 1.916], [13.527, 13.549, 1.026], [7.804, 8.11, 4.981], [11.279, 11.371, 4.209], [1.098, 1.541, 1.145], [0.21, 7.974, 9.796], [0.944, 4.462, 2.95], [4.333, 2.832, 12.001], [2.771, 0.207, 13.494], [4.984, 0.861, 3.107], [13.192, 8.935, 4.744], [4.766, 12.818, 5.283], [3.809, 4.894, 2.885], [8.419, 8.934, 8.688], [11.974, 14.069, 3.379], [6.065, 5.216, 12.538], [4.095, 3.37, 5.344], [8.777, 11.561, 0.698], [0.138, 13.246, 5.854], [3.81, 7.377, 9.707], [0.746, 6.596, 5.019]], "Se": [[11.977, 3.187, 2.483], [12.626, 5.571, 11.56], [10.63, 2.953, 5.302], [6.425, 13.471, 13.739], [7.095, 3.455, 4.185], [8.01, 5.25, 7.216], [9.725, 1.108, 0.15], [11.207, 8.909, 12.386], [0.728, 12.059, 10.449], [5.734, 2.711, 0.927], [10.282, 2.483, 9.058], [1.987, 11.984, 13.714], [8.155, 7.432, 14.203], [7.197, 9.977, 11.871], [10.66, 4.892, 14.154], [12.556, 10.201, 8.084], [7.409, 10.276, 3.485], [7.242, 1.507, 6.889], [0.938, 5.364, 7.286], [6.22, 9.851, 7.59], [9.126, 5.557, 10.751], [1.573, 8.051, 1.719], [6.076, 6.338, 10.202], [11.828, 5.887, 7.815], [10.55, 13.738, 6.925], [4.478, 2.329, 9.409], [9.749, 9.029, 6.442], [8.09, 14.005, 3.773], [7.362, 0.247, 10.423], [9.458, 11.2, 9.464], [4.493, 5.733, 6.537], [1.18, 1.198, 9.467], [12.313, 0.637, 11.547], [10.059, 12.426, 12.918], [4.251, 12.399, 10.444], [4.431, 8.828, 4.035]]}}, "run_times": ["melt and quench on a learned NEP in LAMMPS, and an anneal on PET-MAD-S 1.6, 6 runs (100 atoms): 904 to 1,227 s each on 4 vCPUs (AMD EPYC).", "r²SCAN+rVV10 relaxation in VASP, 6 runs (100 atoms): 473 to 1,339 s each on 16 vCPUs (AMD EPYC).", "r²SCAN response to a field in VASP, 4 runs (100 atoms): 1,462 to 3,258 s each on 16 vCPUs (AMD EPYC, Intel Xeon).", "r²SCAN+rVV10 elastic constants in VASP, 6 runs (100 atoms): 624 to 1,085 s each on 16 vCPUs (AMD EPYC, Intel Xeon).", "HSE06 levels in VASP, 4 runs (100 atoms): 175 to 223 s each on 16 vCPUs (AMD EPYC, Intel Xeon).", "r²SCAN optical spectrum in VASP, 4 runs (100 atoms): 377 to 612 s each on 16 vCPUs (AMD EPYC).", "r²SCAN+rVV10 force constants in VASP, 3 runs (100 atoms): 363 to 446 s each on 16 vCPUs (AMD EPYC, Intel Xeon)."]}